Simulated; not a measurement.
{"title": "Selective deposition: a molecule's loss from a full layer of EtOH [ethanol] on bare C54-TiSi₂(001), by H₂O [water]", "notation": "A star marks what is bound to the surface. Where an atom or a bond is called the face's, it may be the layer's.", "scope": "Only a few sorts of loss were searched, and “the by-product” is whatever leaves the layer. The co-reactant has to react within the layer. Any that splits elsewhere on the metal and diffuses in is left out. No other isomer of what leaves was searched.", "series": [{"series": "Selective deposition: a molecule's loss from a layer of EtOH [ethanol] on each surface, by H₂O [water]", "what_changes": "the surface"}, {"series": "Selective deposition: a molecule's loss from a layer of each inhibitor on bare C54-TiSi₂(001), by H₂O [water]", "what_changes": "the inhibitor"}, {"series": "Selective deposition: a molecule's loss from a layer of EtOH [ethanol] on bare C54-TiSi₂(001), by each co-reactant", "what_changes": "the co-reactant"}], "method": {"slab": "The slab was cut from the bulk crystal, with 4 atomic layers. The lowest 2 are held at the bulk's places. It carries a layer of C₂H₅O and H from EtOH, held by O–Ti bonds (EtOH → C₂H₅O* + H*), with 8 in the cell, or 5.1 per nm². Learned potentials proposed that packing, and it's full by our own criterion. For each sort of loss up to three molecules were tried, from the half that the potential finds better held (or the nearest pairs, for a disulfide), and the easiest is given. A weaker one may go sooner, and the last ones later. For this record DFT relaxed all but the 48 held atoms of the slab's 168 (Ti₃₂Si₆₄C₁₆H₄₈O₈), in a periodic cell of 12.55 by 12.62 Å at 98° (1.57 nm²) that is 27.5 Å high.", "dft": "Plane-wave PAW DFT, with a cutoff of 540 eV (around which the plane waves fade out), a 2×2 mesh of k-points shifted from Γ by 0.5 and 0.5 of a step, Gaussian smearing of 0.2 eV and a dipole correction. Each gas is one molecule in a box, at the same cutoff. Structures were converged on r²SCAN+rVV10's own forces, to 0.03 eV/Å unless a doubt says otherwise, by our optimiser, in which a learned potential only chooses the next point. Each energy is then a single point with a search for lower electronic states, magnetic ones included. The values in optB88-vdW, rev-vdW-DF2 and RPBE are such single points on r²SCAN+rVV10's structures, and not those methods' own minima or saddles. RPBE has no dispersion term, so can put a state that dispersion binds, as it does a large adsorbed molecule, far too high.", "search_for_poses": "The bound state is the lowest unreacted one that the searches for reactions met, so only places near the reacting sites were tried.", "search_for_reactions": "The sorts of reaction were chosen by rule, from the molecule's groups and the face's sites. Each was searched with the potential PET-MAD (PET-MAD-S 1.6, learned from r²SCAN without spin), with D3(BJ) added, from many docked starts at a few sites of each kind, by climbing from half-made bonds and by driving them. DFT followed the likeliest paths of the likeliest sorts, going by their tops and by how firmly their products are held. A product is its own path's, and a lower one may lie at another site. A saddle has a negative curvature in DFT, and was followed down on both sides. No barrier was searched for between the gas, the bound state and a path's own start. A lower path, or another reaction altogether, may exist.", "warnings": "The optimiser's points go through the program's interface for dynamics, which can warn of a trajectory's energy whenever the search jumps to an unrelated structure. A real change of electronic state at a given structure shows against its single point, and is then listed as a doubt.", "states": "All of these are r²SCAN+rVV10's, unless a key names another method. An atom's number is its place in the cell, and a bonded neighbour is any atom within about 1.3 times the sum of the covalent radii, which at a saddle can be a mere contact. Energies count from the surface before the step, with any arriving gas far away. An imaginary wavenumber is from DFT's curvature along a direction that the optimiser's model gave, so its size is a lower limit. Where a molecule has no bound empty level, its LUMO is a state of its box. The dipole is the whole cell's, and is positive where its positive end is on top. Lists of vibrations hold the other atoms still, and so can give a smaller imaginary one. Positions are those of the molecule and the atoms that hold it, with the vacuum along +z."}, "known_errors": ["This method's transition states missed our check against measurements: r²SCAN+rVV10 put 18 of 19, mostly of small molecules on silicon and metals, lower against the gas than experiments do, and was off by 0.38 eV on average (76% of their mean size, or 3.7 decades in a rate at 250 °C), and rev-vdW-DF2 by 0.30 eV (59%). A second check judged r²SCAN+rVV10's mean errors by pass marks that we fixed beforehand. Its measurements are mostly of small molecules, and its desorptions mostly of weakly bound ones, near 200 K. The 55 free-energy barriers to desorption from metals were 22% off, mostly too high, which passes, but is no better than guessing one value for all (rev-vdW-DF2 was 30% off, mostly too low, and misses). Without Au and Ag r²SCAN+rVV10's error is 32%, which would miss. The 31 on bare oxides and graphite were 18% off, which passes (rev-vdW-DF2 was 29% off, and misses). The 20 prefactors of desorption were 1.5 decades off, mostly too high, which only just passes, but is no better than guessing one value for all. The 16 free-energy barriers to a first reaction on metals were 26% off, mostly too low, which misses (rev-vdW-DF2 was 26% off, mostly too low, and misses). The 14 free-energy barriers to a layer's decomposition on metals were 51% off, mostly too high, which misses, and is no better than guessing one value for all (rev-vdW-DF2 was 50% off, and misses). The worst was four times too high, in a perfect layer that left its fragments no free site, and 3 more layers gave no value. The 10 chances that a precursor reacts at a collision were 4.2 decades off, too high in 8, which misses, and is no better than guessing one value for all (rev-vdW-DF2 was 4.0 decades off, too high in 8, and misses). About half of those references are our estimates from the dose that saturates a face, whereas the calculation is for its best site. The 12 chances that H₂ or CH₄ reacts at a collision with a metal were 1.6 decades off, too high in 12, which passes (rev-vdW-DF2 was 1.0 decades off, too high in 10, and passes). The 43 full layers' densities were 27% off, which misses. On metals the outcome was right for 42 of 43 molecules that react on heating, and 18 of 27 that leave whole, which misses. Another 5 of its slowest cases hadn't ended. No rate was checked for a precursor of Mo, Ru or Hf, on a native oxide, or for any precursor on a layer.", "Outside the rates, energies are electronic ones, extrapolated to no smearing, with no zero-point, thermal or entropy terms and no spin–orbit coupling. They hold for this slab and coverage, and the slab's size wasn't varied for this case.", "The layer is one small, perfect patch, and its neighbours' rearranging adds noise to every energy. A molecule beside a gap, a step or an earlier loss may go much sooner. One that has made further bonds to the face or to its neighbours, which this layer leaves out, may go much later.", "These are calculated steps on ideal slabs, and no forecast of whether or where a film grows, even where the methods agree. A rule that we built on such steps called 22 of 50 published cases of selective deposition rightly (44%), where always saying “no selectivity” gets 25.", "The TiSi₂(001) slab isn't in its lowest form. The values here count from the slab as it was prepared, unless they say otherwise. We didn't test whether a state has taken a lower form."], "doubts": ["Some of these results are doubtful; see the notes after them."], "binding": {"reference": "The binding counts from another form of the surface, 0.04 eV below the prepared one in r²SCAN+rVV10, which was met in this search, so that the surface's own rearrangement isn't taken for binding. “The surface alone” below is that form, whose levels and dipole can differ from the prepared one's.", "value": {"quantity": "adsorption energy, which is negative where it binds. With its sign turned it's the barrier to desorption, if none lies in the way of adsorption", "eV": {"r²SCAN+rVV10": -0.47, "optB88-vdW": -0.43, "rev-vdW-DF2": -0.38, "RPBE": 0.13}, "agreement": "The slab's 3 methods with dispersion agree on the sign, and span 0.09 eV, or 19% of r²SCAN+rVV10's value. RPBE, without dispersion, has the opposite sign to r²SCAN+rVV10."}, "held_by": "2 hydrogen bonds between its H and the face's O", "shortest_distances_Å": {"its H to the face's O": 1.9}, "states": {"the surface alone": {"bonded_neighbours_Å": {"O135": "C134 1.39, Ti79 1.79", "O153": "C152 1.39, Ti73 1.80"}, "bader_charges_e": {"O135": -1.16, "O153": -1.16}, "work_function_eV": 3.37, "dipole_e_Å": 0.46}, "the free molecule": {"bonded_neighbours_Å": {"O169": "H170 0.96, H171 0.96", "H170": "O169 0.96", "H171": "O169 0.96"}, "bader_charges_e": {"O169": -1.13, "H170": 0.57, "H171": 0.57}, "homo_lumo_gap_eV": {"r²SCAN+rVV10": 7.22}}, "the bound molecule": {"bonded_neighbours_Å": {"O135": "C134 1.41, Ti79 1.84", "O153": "C152 1.41, Ti73 1.81", "O169": "H171 0.97, H170 0.97", "H170": "O169 0.97", "H171": "O169 0.97"}, "bader_charges_e": {"O135": -1.17, "O153": -1.17, "O169": -1.21, "H170": 0.6, "H171": 0.58, "sum over the atoms from the gas": -0.03}, "work_function_eV": 3.64, "dipole_e_Å": 0.23}}, "vibrations": {"method": "r²SCAN+rVV10, harmonic, with imaginary wavenumbers written as negative", "moving_atoms": "H2O3", "zero_point_energy_less_the_reactants_eV": 0.09, "wavenumbers_per_cm": [3734, 3604, 1666, 905, 845, 558, 502, 416, 391, 360, 343, 329, 182, 149, 76]}, "positions_Å": "Ti73 0.39 2.31 12.63; Ti79 1.35 7.05 12.58; C134 1.29 8.29 15.37; O135 1.32 7.25 14.41; C152 -0.26 1.99 15.71; O153 0.28 2.24 14.44; O169 0.25 4.93 15.71; H170 0.62 5.71 15.26; H171 0.47 4.20 15.13"}, "reactions": [{"sort": "the group's replacement by the co-reactant", "equation": "C₂H₅O* + H₂O → EtOH + OH*", "reacting_bonds": {"where_the_path's_search_began": "at a Ti atom bonded to one O, eight Si and two Ti, for the third molecule that was tried", "bonds_to_form": ["H170–O135"], "bonds_to_break": ["O169–H170"], "pairs_that_the_search_drew_together": ["O169–Ti79"], "bonds_free_to_break_or_stay": ["O135–Ti79"]}, "outcome": "One saddle was found on the path.", "doubts": ["Some of these results are doubtful; see the notes after them."], "reference": "Its energies count from another form of the surface, 0.04 eV below the prepared one in r²SCAN+rVV10.", "values": [{"quantity": "barrier, from the bound molecule to the highest saddle", "eV": {"r²SCAN+rVV10": 0.17, "optB88-vdW": 0.19, "rev-vdW-DF2": 0.17, "RPBE": 0.32}, "agreement": "The slab's 3 methods with dispersion span 0.02 eV, or 12% of r²SCAN+rVV10's value."}, {"quantity": "energy of the highest saddle, from the reactants apart", "eV": {"r²SCAN+rVV10": -0.3, "optB88-vdW": -0.25, "rev-vdW-DF2": -0.21, "RPBE": 0.46}, "agreement": "The slab's 3 methods with dispersion agree on the sign, and span 0.09 eV, or 30% of r²SCAN+rVV10's value. RPBE, without dispersion, has the opposite sign to r²SCAN+rVV10."}, {"quantity": "reaction energy with all the products on the surface, from the reactants apart", "eV": {"r²SCAN+rVV10": -0.62, "optB88-vdW": -0.41, "rev-vdW-DF2": -0.42, "RPBE": 0.29}, "agreement": "The slab's 3 methods with dispersion agree on the sign, and span 0.21 eV, or 34% of r²SCAN+rVV10's value. RPBE, without dispersion, has the opposite sign to r²SCAN+rVV10."}, {"quantity": "reaction energy with the by-product in the gas, from the reactants apart", "eV": {"r²SCAN+rVV10": 0.47, "optB88-vdW": 0.65, "rev-vdW-DF2": 0.51, "RPBE": 0.07}, "agreement": "The slab's 3 methods with dispersion agree on the sign, and span 0.18 eV, or 38% of r²SCAN+rVV10's value. RPBE, without dispersion, has the same sign as r²SCAN+rVV10."}, {"quantity": "desorption energy of the by-product, which includes the surface's relaxation afterwards, with no barrier searched for", "eV": {"r²SCAN+rVV10": 1.09, "optB88-vdW": 1.06, "rev-vdW-DF2": 0.92, "RPBE": -0.21}, "agreement": "The slab's 3 methods with dispersion agree on the sign, and span 0.17 eV, or 16% of r²SCAN+rVV10's value. RPBE, without dispersion, has the opposite sign to r²SCAN+rVV10."}], "states": [{"state": "the path's start", "is": "a minimum", "energy_eV": -0.47, "lengths_Å": {"H170–O135": 1.9, "O169–H170": 0.97, "O169–Ti79": 3.94, "O135–Ti79": 1.84}, "bonded_neighbours_Å": {"Ti79": "O135 1.84, 8 Si at 2.61 to 2.82", "O135": "C134 1.41, Ti79 1.84", "O169": "H171 0.97, H170 0.97", "H170": "O169 0.97"}, "bader_charges_e": {"Ti79": 1.51, "O135": -1.17, "O169": -1.21, "H170": 0.6, "sum over the atoms from the gas": -0.03}, "work_function_eV": 3.64, "dipole_e_Å": 0.23}, {"state": "the saddle", "is": "a saddle", "energy_eV": -0.3, "lengths_Å": {"H170–O135": 1.77, "O169–H170": 0.98, "O169–Ti79": 3.59, "O135–Ti79": 1.85}, "angles_deg": {"O169–H170–O135": 168, "Ti79–O135–H170": 105}, "imaginary_wavenumber_per_cm": 53, "bonded_neighbours_Å": {"Ti79": "O135 1.85, Si88 2.58, Si63 2.65, Si69 2.69, Si92 2.70, Si93 2.74, Si87 2.78, Si95 2.83", "O135": "C134 1.41, Ti79 1.85", "O169": "H171 0.97, H170 0.98", "H170": "O169 0.98"}, "bader_charges_e": {"Ti79": 1.49, "O135": -1.18, "O169": -1.21, "H170": 0.62}, "work_function_eV": 3.39, "dipole_e_Å": 0.44, "other_bonds_since_the_reactants": "Ti73–H114 formed"}, {"state": "the path's end", "is": "a minimum", "energy_eV": -0.62, "lengths_Å": {"H170–O135": 1.01, "O169–H170": 1.54, "O169–Ti79": 3.34, "O135–Ti79": 2.1}, "bonded_neighbours_Å": {"Ti79": "H159 2.02, O135 2.10, Si92 2.59, Si88 2.59, Si87 2.60, Si63 2.64, Si69 2.66, Si93 2.80, Si95 3.02", "O135": "H170 1.01, C134 1.44, Ti79 2.10", "O169": "H171 0.98, Si83 1.73", "H170": "O135 1.01"}, "bader_charges_e": {"Ti79": 1.4, "O135": -1.24, "O169": -1.44, "H170": 0.65}, "work_function_eV": 3.19, "dipole_e_Å": 0.62, "other_bonds_since_the_reactants": "Ti79–H159 and Si83–O169 formed"}, {"state": "the surface after the step", "is": "a minimum", "lengths_Å": {"O169–Ti79": 2.18}, "bonded_neighbours_Å": {"Ti79": "H159 1.97, O169 2.18, Si69 2.57, Si88 2.61, Si63 2.61, Si87 2.64, Si92 2.71, Si93 2.83, Si95 2.90", "O169": "H171 0.97, Si83 1.79, Ti79 2.18"}, "bader_charges_e": {"Ti79": 1.39, "O169": -1.43}, "work_function_eV": 3.31, "dipole_e_Å": 0.51, "other_bonds_since_the_reactants": "Ti73–H114, Ti79–H159 and Si83–O169 formed"}, {"state": "the leaving gas", "is": "a molecule of C₂H₆O", "lengths_Å": {"H170–O135": 0.96}, "bonded_neighbours_Å": {"O135": "H170 0.96, C134 1.43", "H170": "O135 0.96"}, "bader_charges_e": {"O135": -1.11, "H170": 0.56}, "homo_lumo_gap_eV": {"r²SCAN+rVV10": 6.34}}], "vibrations_at_its_top": {"method": "r²SCAN+rVV10, harmonic, with imaginary wavenumbers written as negative", "moving_atoms": "C2H8O3Si", "zero_point_energy_less_the_reactants_eV": 0.08, "wavenumbers_per_cm": [3676, 3419, 3102, 3092, 3018, 2993, 2943, 1891, 1605, 1494, 1473, 1470, 1393, 1376, 1306, 1155, 1110, 1072, 914, 897, 804, 794, 646, 622, 541, 450, 436, 349, 330, 313, 298, 283, 269, 240, 202, 194, 179, 151, 112, 84, 61, -43]}, "positions_Å": {"the saddle": "Ti79 1.40 7.10 12.54; C133 0.86 7.55 16.75; C134 1.16 8.15 15.39; O135 1.27 7.15 14.39; H136 1.64 6.85 17.06; H137 -0.09 7.01 16.74; H138 0.79 8.35 17.50; H139 0.37 8.85 15.11; H140 2.10 8.71 15.42; O169 -0.37 5.02 14.87; H170 0.28 5.75 14.81; H171 0.14 4.20 14.87", "the surface after the step": "Ti79 1.43 7.04 12.45; Si83 -0.60 4.87 12.40; O169 0.31 5.66 13.72; H171 0.76 5.02 14.29"}, "notes_on_the_results": {"doubts": ["As the surface before the step was relaxed, Ti73–H114 parted, so it may differ from its description.", "By the path's end, Si83–Si93 parted too. The energies include that.", "One of the potential's lowest adsorbed complexes reacted as DFT relaxed it, by this step or another, so there may be a way with no barrier.", "At the saddle none of the step's own bonds is clearly forming or breaking: each is either well beyond a bond's length or little changed by the unstable mode, in which O169 moves most. So it's either a very loose saddle or that of another motion on the way, such as a group's turning. Values that rest on it are this path's, and a better path may lie lower."]}}], "rates": {"about": "Rates are by transition-state theory, from each named method's energies on r²SCAN+rVV10's structures, with a value for each temperature. The spread is the range of the methods' logarithms. rev-vdW-DF2 and optB88-vdW are close kin, so their agreement shows little. Gases are ideal, with their translation, rigid rotation, symmetry number and spin. Calculated vibrations are r²SCAN+rVV10's harmonic ones, of the whole molecule and of the surface's light atoms that it engages. A small imaginary one counts as real, and any under 50 cm⁻¹ is raised to that. Every site is taken to cover 0.2 nm², to match the calculated one, to ignore its neighbours and to trap each molecule that strikes it while it's empty. Desorption follows from that by detailed balance. “At once” marks a constant over kT/h, about 10¹³ s⁻¹, where this theory fails and no spread is given. A reaction's rate is how fast an unreacted site is converted for good, if that were its only reaction. A layer's group that leaves as a molecule counts as lost only once it's in the gas. The rate includes the wait for a molecule, so it can't exceed the collisions, and methods that all reach that limit may still differ on the barrier. Tunnelling, other conformers and a weakly bound molecule's free gliding are left out, so the spread isn't the whole error. These are single steps on an ideal face, and not rates of growth.", "celsius": [150, 250, 350, 450], "gas_pressure_Pa": 10, "log10_collisions_with_a_site_per_second": [4.8, 4.7, 4.7, 4.7], "the_whole_molecule": {"vibrations": "calculated", "entropy_of_adsorption_J_per_mol_K_at_250_C_and_1_bar": -136, "desorption": {"log10_prefactor_per_second_at_250_C": 15.6, "arrhenius_activation_energy_eV_at_250_C": {"r²SCAN+rVV10": 0.36, "rev-vdW-DF2": 0.28, "optB88-vdW": 0.33}, "log10_rate_constant_per_second": {"r²SCAN+rVV10": [11.3, 12.1, 12.7, 13.0], "rev-vdW-DF2": [12.3, 13.0, "at once", "at once"], "optB88-vdW": [11.7, 12.5, 13.0, "at once"], "spread": [1.0, 0.9, null, null]}}, "log10_share_of_sites_taken_if_it_did_not_react": {"r²SCAN+rVV10": [-6.5, -7.4, -8.0, -8.4], "rev-vdW-DF2": [-7.5, -8.2, -8.7, -9.0], "optB88-vdW": [-6.9, -7.7, -8.3, -8.6], "spread": [1.0, 0.8, 0.7, 0.6]}}, "reactions": [{"equation": "C₂H₅O* + H₂O → EtOH + OH*", "vibrations": "calculated", "over_its_transition_state_from_the_bound_molecule": {"log10_prefactor_per_second_at_250_C": 12.1, "arrhenius_activation_energy_eV_at_250_C": {"r²SCAN+rVV10": 0.16, "rev-vdW-DF2": 0.16, "optB88-vdW": 0.17}, "log10_rate_constant_per_second": {"r²SCAN+rVV10": [10.2, 10.5, 10.8, 10.9], "rev-vdW-DF2": [10.2, 10.5, 10.8, 10.9], "optB88-vdW": [10.0, 10.4, 10.7, 10.9], "spread": [0.2, 0.1, 0.1, 0.0]}}, "log10_reverse_rate_constant_per_second": {"r²SCAN+rVV10": [9.7, 10.4, 10.9, 11.3], "rev-vdW-DF2": [11.0, 11.5, 11.9, 12.1], "optB88-vdW": [11.6, 12.0, 12.3, 12.5], "spread": [1.9, 1.6, 1.4, 1.2]}, "desorption_of_its_by_product": {"log10_prefactor_per_second_at_250_C": 17.4, "arrhenius_activation_energy_eV_at_250_C": {"r²SCAN+rVV10": 0.99, "rev-vdW-DF2": 0.82, "optB88-vdW": 0.96}, "log10_rate_constant_per_second": {"r²SCAN+rVV10": [5.6, 7.8, 9.4, 10.4], "rev-vdW-DF2": [7.6, 9.5, 10.7, 11.6], "optB88-vdW": [5.9, 8.1, 9.6, 10.6], "spread": [2.0, 1.7, 1.3, 1.2]}}, "log10_chance_that_a_colliding_molecule_reacts_before_it_leaves": {"r²SCAN+rVV10": [-5.2, -4.2, -3.5, -3.0], "rev-vdW-DF2": [-5.6, -4.5, -3.8, -3.3], "optB88-vdW": [-7.4, -5.9, -5.0, -4.3], "spread": [2.2, 1.7, 1.5, 1.3]}, "log10_rate_per_site_per_second": {"r²SCAN+rVV10": [-0.4, 0.6, 1.2, 1.6], "rev-vdW-DF2": [-0.8, 0.2, 0.9, 1.3], "optB88-vdW": [-2.6, -1.2, -0.3, 0.4], "spread": [2.2, 1.8, 1.5, 1.2]}}]}, "notes_on_the_results": {"doubts": ["This four-layer slab takes a slight (2×1) distortion, which is calculated and not a measured one.", "The layer is crowded, in that its weakest molecule gains 1.0 eV less than a lone one in r²SCAN+rVV10. Any one molecule's loss can relieve that, so a fast loss may only thin the layer."]}, "run_times": ["r²SCAN+rVV10 relaxation, with the learned potential PET-MAD choosing the steps, 6 runs (162 to 171 atoms): 168 to 971 s each on 16 vCPUs (AMD EPYC, Intel Xeon).", "r²SCAN+rVV10 single point, with a search for lower electronic states, 9 runs (162 to 171 atoms): 650 to 1,369 s each on 16 vCPUs (AMD EPYC, Intel Xeon).", "r²SCAN+rVV10 relaxation of a molecule in the DFT code, with the learned potential PET-MAD choosing the steps, 2 runs (3 to 9 atoms): 14 to 52 s each on 8 vCPUs (AMD EPYC, Intel Xeon).", "r²SCAN+rVV10 single point of a molecule in the DFT code, with a search for lower electronic states, 2 runs (3 to 9 atoms): 15 to 31 s each on 8 vCPUs (AMD EPYC, Intel Xeon).", "search for the step's paths with the learned potential PET-MAD and D3(BJ) (171 atoms): 11,102 s on 32 vCPUs (AMD EPYC).", "r²SCAN+rVV10 search for saddles and their ends in the DFT code, with the learned potential PET-MAD choosing the steps (171 atoms): 1,313 s on 16 vCPUs (Intel Xeon).", "anneals by molecular dynamics, and relaxations with a learned potential, and not DFT (162 atoms): 49 s on one shared H100.", "rev-vdW-DF2 single point of a molecule in the DFT code, with a search for lower electronic states, 2 runs (3 to 9 atoms): 9 to 47 s each on 8 vCPUs (AMD EPYC, Intel Xeon).", "optB88-vdW single point of a molecule in the DFT code, with a search for lower electronic states, 2 runs (3 to 9 atoms): 16 to 45 s each on 8 vCPUs (AMD EPYC, Intel Xeon).", "RPBE single point of a molecule in the DFT code, with a search for lower electronic states, 2 runs (3 to 9 atoms): 6 to 27 s each on 8 vCPUs (AMD EPYC, Intel Xeon).", "rev-vdW-DF2 single point, with a search for lower electronic states (168 atoms): 482 s on 16 vCPUs (AMD EPYC).", "optB88-vdW single point, with a search for lower electronic states (168 atoms): 434 s on 16 vCPUs (Intel Xeon).", "RPBE single point, with a search for lower electronic states (168 atoms): 300 s on 16 vCPUs (AMD EPYC).", "rev-vdW-DF2 single points on 4 structures in the DFT code, with a search for lower electronic states (171 atoms): 1,556 s on 16 vCPUs (Intel Xeon).", "optB88-vdW single points on 4 structures in the DFT code, with a search for lower electronic states (171 atoms): 1,958 s on 16 vCPUs (Intel Xeon).", "RPBE single points on 4 structures in the DFT code, with a search for lower electronic states (171 atoms): 1,228 s on 16 vCPUs (AMD EPYC).", "r²SCAN+rVV10 force constants by finite differences in the DFT code, 8 runs (162 to 171 atoms): 1,283 to 12,768 s each on 16 vCPUs (AMD EPYC, Intel Xeon).", "r²SCAN+rVV10 force constants by finite differences in the DFT code, 2 runs (3 to 9 atoms): 57 to 600 s each on 8 vCPUs (AMD EPYC, Intel Xeon)."]}